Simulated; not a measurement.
{"formula": "Rb3ScSb2Te6", "space_group": "C2/m", "property": "Mössbauer parameters", "of": {"nucleus": "121Sb"}, "method": {"name": "r²SCAN+rVV10", "program": "dft", "known_error": "In our tests its isomer shifts missed 16 measured ones by 0.5 mm/s on average, and its quadrupole couplings missed 83 measured ones of various elements, three of them Sb's, by 10% in the median."}, "notes": ["The parameters are for atoms at rest. Velocities are for the γ ray of 37.13 keV. The coupling is eQVzz, for the ground level's tabulated quadrupole moment Q of −543 mb (Stone, IAEA, INDC(NDS)-0833, 2021).", "The isomer shift is against InSb, from the density at the nucleus by a straight line that is fitted to the measured shifts of 16 sites. In our tests that line put InSb itself at +0.47 mm/s, and not at zero. How well it ranks similar crystals hasn't been tested.", "Spin–orbit coupling is left out, which can move the gradients at and beside Sb and Te. In our tests it moved some heavy elements' by next to nothing, and Bi's in Bi₂Se₃ by over half.", "The remaining notes are on the crystal's structure and ground state.", "The gap in r²SCAN+rVV10 is typically 20 to 30% too narrow, by our tests.", "With spin–orbit coupling a gap in r²SCAN+rVV10 is usually too narrow, so it needn't be nearer the real one than the gap without."], "values": {"sites": {"Sb": {"isomer_shift_mm_per_s": -7.09, "quadrupole_coupling_mm_per_s": 0.33, "Vzz_1e21_V_per_m2": -0.75, "asymmetry": 0.09, "Vzz_axis": "at 56° to its shortest bond (to Te)"}}}, "structure": {"cell": {"a": 7.684, "b": 13.303, "c": 8.79, "beta": 106.93}, "sites": [["Rb", "2a", 0, 0, 0], ["Rb", "4g", 0, 0.3287, 0], ["Sc", "2d", 0, 0.5, 0.5], ["Sb", "4h", 0, 0.1661, 0.5], ["Te", "4i", 0.2436, 0, 0.6969], ["Te", "8j", 0.2259, 0.3389, 0.695]], "relaxed_in": "r²SCAN+rVV10", "starting_structure": "a calculated one from the Alexandria database"}, "ground_state": {"method": "r²SCAN+rVV10", "program": "dft", "energy_above_hull_meV_per_atom": 0, "magnetic_order": "none"}, "notes_on_the_results": {"notes": ["By Löwdin's projections, Sb's valence shell holds 1.95 s and 2.60 p electrons, of which the p orbital along the axis of Vzz holds 0.88 electrons, and the two across it 0.86 each on average. These counts move charge from anions to cations, so they compare only between sites with like neighbours, and to about 0.03 electron. In our tests an imbalance of under 0.2 electron followed the gradient poorly. In a few test crystals an s electron was worth about −19 mm/s of shift, and a p electron +1."]}, "run_times": {"this_property": ["r²SCAN+rVV10 single point with electric field gradients (12 atoms, 100 k-points): 26 s on 16 vCPUs (Intel Xeon).", "r²SCAN+rVV10 single point (12 atoms, 100 k-points): 26 s on 16 vCPUs (Intel Xeon).", "Together these used 14 vCPU-minutes."]}}